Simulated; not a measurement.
{"property": "binding energies and charge levels of a defect pair", "host": "quartz-type GeO₂", "formula": "GeO2", "space_group": "P3_121", "defect": "Hf on a site of Ge next to Hf on a site of Ge", "symbol": "Hf_Ge–Hf_Ge", "method": "The defects' values and the gaps are calculated by DFT, and not measured. The main ones are the hybrid HSE06's, with PBE0's and r²SCAN's beside them where those were obtained. The program is the DFT code, a plane-wave PAW code, at 420 eV, with one mean-value k-point in each supercell. In every functional the cell is held at r²SCAN's lattice, and the host's sites and the distances between them are r²SCAN's. At each charge r²SCAN relaxed many starts in the small cell (sites, bonds made or broken, spins and random moves), and the best of those in the main cell. HSE06 then relaxed the best few at the charges that might be stable, with further starts where a carrier might settle on one atom. PBE0, whose gap is wider, relaxed HSE06's lowest states again. Charged cells have Kumagai and Oba's correction (Phys. Rev. B 89, 195205), by our own code, with the static permittivity. Band edges are the perfect crystal's in the same functional, a hybrid's from a coarse mesh plus r²SCAN's change to a fine one, and they aren't shifted to the measured gap. As a check of the size, r²SCAN's lowest structures were relaxed again in the large cell. There is no spin–orbit coupling, dispersion term or vibrational energy. Each run's spin is collinear and fixed. Open shells with no net spin were tried only on dangling bonds in a covalent crystal, or where some moments had turned over by themselves. Holes on separate anions were mostly tried only with parallel spins, so their net spin is undecided.", "known_error": "Against 60 measured levels of pairs, most of them in Si and none a deep one in an oxide, this method's HSE06 missed by 0.09 eV on average and by at most 0.42, so close levels or spins may be in the wrong order, and 14 of the 60 came out metastable or at or beyond a band's edge. Against 18 measured binding energies HSE06 missed by 0.21 eV on average and by at most 0.74, nearly always binding too strongly. Other functionals' values weren't checked against measurements. Levels in wide-gap oxides and nitrides are probably less sure, since they move with the share of exact exchange. The large cell moved about 95% of r²SCAN's levels and bindings by 0.09 eV or less, though it tends to move a layered host's further. Searching 61 defects again, with three times the random moves, found a lower state in HSE06 for 5 of them, by 0.2 to 0.5 eV, and at 7 of 183 stable charges.", "definitions": "The two parts are nearest neighbours of their kinds of site, and an interstitial lies beside its partner or on an atom beside it. A binding energy is the separate parts' energy less the pair's, so it's positive where they attract. At a fixed charge the parts share it in the cheapest way that their counted states allow, which may leave a hole (h⁺) or an electron (e⁻) to the crystal. At a given Fermi level each has its own stable charge, and electrons come and go at that level. A neutral defect is the lowest of its neutral state and its charged ones with their carriers given to the crystal, at the band's edge or self-trapped. Each charge has the lowest sites, shape and spin that were found for it, so a level may join states on unlike sites. Levels are thermodynamic. Stable charges, structures and unlabelled values are HSE06's. A level at or just beyond an edge is of a localised state, and may lie inside the real gap, above all where HSE06's is too narrow. Another functional's values are for the same charges, from its own valence band, and may lie outside its own gap. They're left out where no such state was obtained in it, or its lowest isn't counted. A state isn't counted if a carrier has over 30% of its weight spread on the far half of the atoms, so shallow, hydrogen-like levels are missing, and such a donor or acceptor shows as charged across the gap. Nor is one in which the host breaks down at an extreme charge, by joining its anions with more holes than the parts bring or by further atoms leaving their sites, though most that have a milder charge's shape do count, as do most pairs with v_O at +2. Such states weren't searched in full. A state's energy is its cell's less the perfect cell's, with its electrons exchanged at the valence band's top and no reservoir for its atoms. Its nearest atoms are in Å from its middle. An atom's moment is the spin in its share of the cell, which can be a neighbour's dangling bond's. A small v is a vacancy.", "notes_with_values_in_HSE06_unless_they_name_another_method": ["Some of these results are doubtful; see the notes after them."], "band_gap_eV": {"HSE06": 5.47, "PBE0": 6.21, "r2SCAN": 4.22}, "binding_energies": {"at_fixed_charge": [{"reaction": "Hf_Ge(0) + Hf_Ge(+1) → Hf_Ge–Hf_Ge(+1)", "binding_eV": {"HSE06": 0.49, "PBE0": 0.5}}, {"reaction": "Hf_Ge(0) + Hf_Ge(0) → Hf_Ge–Hf_Ge(0)", "binding_eV": {"HSE06": -0.15, "PBE0": -0.15, "r2SCAN": -0.13, "r2SCAN_in_the_large_cell": -0.13}}], "by_fermi_level_in_HSE06": [{"fermi_level": "the host's own trapped hole's", "reaction": "Hf_Ge(+1) + Hf_Ge(+1) + e⁻ → Hf_Ge–Hf_Ge(+1)", "doubt": "Undecided, since in HSE06 it would move by +1.0 eV with the rearranged states that aren't counted.", "binding_eV": {"HSE06": 0.32}}, {"fermi_level": "mid-gap", "reaction": "Hf_Ge(0) + Hf_Ge(0) → Hf_Ge–Hf_Ge(0)", "binding_eV": {"HSE06": -0.15}}, {"fermi_level": "the conduction band's bottom", "reaction": "Hf_Ge(0) + Hf_Ge(0) → Hf_Ge–Hf_Ge(0)", "binding_eV": {"HSE06": -0.15}}], "between_neutral_defects_in_HSE06": {"binding_eV": {"HSE06": -0.15}, "with_their_carriers_in_the_crystal": []}}, "stable_charges_in_HSE06": [1, 0], "charge_transition_levels": [{"transition": "(+1/0)", "above_valence_band_eV": {"HSE06": 0.84, "PBE0": 1.24, "r2SCAN": 0.09, "r2SCAN_in_the_large_cell": 0.08}, "below_conduction_band_in_HSE06_eV": 4.63}], "parts_alone": {"Hf_Ge": {"stable_charges_in_HSE06": [1, 0], "charge_transition_levels": [{"transition": "(+1/0)", "above_valence_band_eV": {"HSE06": 0.19, "PBE0": 0.59}, "below_conduction_band_in_HSE06_eV": 5.27}]}}, "states": [{"method": "HSE06", "charge": 1, "stable_for_fermi_levels_eV": [0.0, 0.84], "net_spin_μB": 1, "structure": "One Hf lies between the sites, with 5 O at 1.92 to 2.28 Å. One Hf lies 0.30 Å from a 4-fold site of Ge, with 4 O at 1.91 to 2.10 Å. A 4-fold site of Ge is empty, 1.02 Å from the Hf and 2.92 Å from the Hf. Those two atoms are 3.92 Å apart. Its largest moments, in μB, are 0.86 on O.", "energy_eV": {"HSE06": -22861.317}, "of_which_Kumagai_Oba_correction_eV": 0.582, "nearest_atoms": ["Hf 1.22 0.43 1.02", "Hf -1.72 -0.47 -1.42", "O 0.15 -0.63 -0.49", "O -2.86 0.19 -0.04", "O -2.55 -2.05 -2.10", "O -1.99 0.74 -2.88", "O -0.13 1.80 1.10", "O 2.57 0.52 -0.35", "O 0.50 -1.10 1.98", "O 2.82 0.59 2.63"], "next_state_found": {"method": "HSE06", "higher_by_eV": {"HSE06": 0.1}, "net_spin_μB": 1, "structure": "One Hf lies between the sites, with 5 O at 1.92 to 2.30 Å. One Hf lies 0.30 Å from a 4-fold site of Ge, with 4 O at 1.91 to 2.10 Å. A 4-fold site of Ge is empty, 1.06 Å from the Hf and 2.90 Å from the Hf. Those two atoms are 3.94 Å apart. Its largest moments, in μB, are 0.87 on O."}}, {"method": "HSE06", "charge": 0, "stable_for_fermi_levels_eV": [0.84, 5.47], "net_spin_μB": 0, "structure": "One Hf lies 0.40 Å from a 4-fold site of Ge, with 4 O at 1.92 to 1.95 Å. One Hf lies on a 4-fold site of Ge, with 4 O at 1.92 to 1.94 Å. Those two atoms are 3.52 Å apart.", "energy_eV": {"HSE06": -22860.48}, "of_which_Kumagai_Oba_correction_eV": 0, "nearest_atoms": ["Hf 1.37 0.33 1.05", "Hf -1.37 -0.33 -1.05", "O 0.43 -0.48 -0.41", "O -1.55 0.94 -2.50", "O -2.12 -2.00 -1.69", "O -2.36 0.41 0.45", "O 1.00 -0.93 2.48", "O 0.42 1.95 1.50", "O 3.13 0.55 0.25"]}], "search": {"charges_tried": [-2, -1, 0, 1, 2], "r2SCAN_relaxations_in_the_small_cell": 241, "r2SCAN_relaxations_in_the_main_cell": 33, "HSE06_relaxations": 17}, "host_crystal": {"lattice": "relaxed in r²SCAN", "primitive_cell_Å": ["4.9865 0.0000 0.0000", "-2.4932 4.3184 0.0000", "0.0000 0.0000 5.6772"], "atoms_Å": ["Ge 2.2495 0.0000 1.8924", "Ge -1.1247 1.9481 3.7848", "Ge 1.3685 2.3703 0.0000", "O -1.2737 3.0090 2.4028", "O 0.5242 1.7109 4.2952", "O 0.7495 3.9169 0.5104", "O 3.2427 0.4015 3.2744", "O 1.2196 1.3094 1.3820", "O 3.0174 2.6075 5.1668"], "static_permittivity_in_r2SCAN_xx_yy_zz": [5.9, 5.9, 6.0], "supercells": {"small": {"atoms": 72, "nearest_image_Å": 10.3}, "main": {"atoms": 126, "nearest_image_Å": 12.4, "matrix": [[0, 1, -2], [2, -1, 0], [-3, -2, 0]], "k_point": [0.23, 0.353, -0.208]}, "large": {"atoms": 270, "nearest_image_Å": 16}}}, "notes_on_the_results": {"notes_with_values_in_HSE06_unless_they_name_another_method": ["Hf_Ge–Hf_Ge(+2) has a state in which atoms of the host have joined or left their sites to take the further holes, which isn't counted. It would lie under the less positive charges for a Fermi level below 0.94 eV.", "In HSE06 the host traps a hole by itself, 0.03 eV from the band's edge, so a further one that a defect holds no more than 0.05 eV deeper isn't counted."]}, "run_times": ["search of many r²SCAN relaxations, four at a time, in the small cell, 6 runs (72 atoms): 814 to 1,657 s each on 16 vCPUs (AMD EPYC).", "r²SCAN relaxation, in the main cell, 34 runs: 32 to 371 s each on 8 vCPUs (AMD EPYC, Intel Xeon).", "HSE06 band edges, in the primitive cell (9 atoms): 16 s on 32 vCPUs (AMD EPYC).", "r²SCAN band edges, in the primitive cell, 2 runs (9 atoms): 5 to 15 s each on 32 vCPUs (AMD EPYC).", "HSE06 relaxation, in the main cell, 18 runs: 5 to 24 s each on one H100.", "r²SCAN relaxation, in the large cell, 4 runs: 4 to 21 s each on one H100.", "PBE0 relaxation, in the main cell, 4 runs: 5 to 15 s each on one H100.", "PBE0 band edges, in the primitive cell (9 atoms): 15 s on 32 vCPUs (AMD EPYC)."]}